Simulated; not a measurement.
{"formula": "Cs2MgVCl6", "space_group": "P-3m1", "property": "magnetic ground state among collinear orders", "method": {"name": "r²SCAN+U+rVV10 (U = 1 eV on V)", "program": "dft", "known_error": "On oxides and halides with a U in our tests, it told rightly whether a magnet has a net moment or is an antiferromagnet in 158 of 184, missed measured ordered moments by 0.3 μB on average, and gave an order to 10 of 11 that really have none. Its competing phases and elements may have used any of our builds. Put on one zero, their energies agreed within 0.13 meV per atom in nine of ten, but about one magnetic run in fifty ended in another state."}, "notes": ["The moments are spins alone, and a site's is that within a sphere whose radius is about 0.4 of its atom's shortest bond.", "In our tests on five chlorides and bromides, the gap in r²SCAN with a U was up to 1.5 eV too narrow."], "caution": "Some of these results are doubtful; see the notes after them.", "values": {"magnetic_order": "antiferromagnetic", "kind_of_order_is_decided_in_this_method": true, "net_moment_μB_per_formula_unit": 0.0, "site_moments_μB": {"V": [2.48, -2.48]}, "list_of_orders": [{"order": "the ground state's order (spins opposed in all of the V–V pairs at 6.10 Å and 2/3 at 7.18 Å)", "energy_meV_per_magnetic_atom": -1.1}, {"order": "spins opposed in all of the V–V pairs at 6.10 Å and none at 7.18 Å", "energy_meV_per_magnetic_atom": -0.7}, {"order": "spins opposed in none of the V–V pairs at 6.10 Å and 2/3 at 7.18 Å", "energy_meV_per_magnetic_atom": -0.5}, {"order": "parallel spins", "energy_meV_per_magnetic_atom": 0}]}, "structure": {"cell": {"a": 7.178, "c": 6.103}, "sites": [["Cs", "2d", "1/3", "2/3", 0.2553], ["Mg", "1a", 0, 0, 0], ["V", "1b", 0, 0, 0.5], ["Cl", "6i", 0.1586, 0.8414, 0.7498]], "relaxed_in": "r²SCAN+U+rVV10 (U = 1 eV on V)", "starting_structure": "a calculated one, made by putting other elements into a structure from the Materials Project or the Crystallography Open Database and relaxing it with the learned potential PET-OMat"}, "ground_state": {"method": "r²SCAN+U+rVV10", "program": "dft", "energy_above_hull_meV_per_atom": 6}, "notes_on_the_results": {"notes": ["By their coarse meshes of k-points, the list's energies can be several meV off.", "Spins are opposed in all of the V–V pairs at 6.10 Å and in 2/3 at 7.18 Å. The spins form alternating (011) layers, 4.4 Å apart. With its spins parallel, the net moment is 3.00 μB per formula unit, which counts the spin outside the spheres too.", "This is the lowest state found from five collinear starts. The list's distances and energies, per V, are from rougher runs with fewer k-points, on the structure relaxed from parallel spins. With the full k-points, and relaxed only where that promised a gain, this state lies 1.1 meV per V below parallel spins. Relaxing this order promised next to no gain, so its structure is the one to which the parallel start relaxed. The list leaves out the state without moments, which lies at +3032."]}}